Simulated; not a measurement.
{"formula": "NbO(PO4)", "space_group": "P2_1/c", "property": "relaxed structure and formation energy", "method": {"name": "r²SCAN", "program": "dft", "known_error": "On oxides and halides in our tests, it missed measured formation enthalpies by 0.07 eV per atom and volumes by 1% on average. Its competing phases and elements may have used any of our builds. Put on one zero, their energies agreed within 0.13 meV per atom in nine of ten, but about one magnetic run in fifty ended in another state."}, "notes": ["A learned potential took the relaxation's first steps, and DFT finished it. No distortion of lower symmetry was looked for, except any that an order of spins or orbitals brings, so the crystal may be unstable against one.", "The hull is built from a list of measured and predicted phases of these elements, in the same method. Most of those were relaxed by a learned potential and then loosely by DFT, which in a few left the potential's cell as it was.", "In our tests the cohesive energies of 22 transition metals missed by 0.4 eV per atom on average, and a compound carries its elements' errors in proportion.", "A label such as Nb1 counts that element's sites, in the structure's order.", "The formation energy is relative to bcc Nb, black P (measured enthalpies usually start from red P or else from white P, which lies higher) and O₂ molecules.", "In a wide-gap oxide of Ti, V, Nb, Ta, Mo or W, the gap in r²SCAN is typically 0 to 15% below the measured edge of absorption, by our tests."], "values": {"formation_energy_eV_per_atom": -2.694, "energy_above_hull_meV_per_atom": 0, "cohesive_energy_eV_per_atom": 6.13, "band_gap_eV": 3.09, "gap_is_direct": true, "least_direct_gap_eV": 3.09, "density_g_per_cm3": 3.39, "volume_Å3_per_atom": 14.27, "magnetic_order": "none", "dimensions_of_bonding": 3, "is_polar": false, "nearest_neighbours_Å": {"P–O": 1.52, "Nb–O": 1.88}, "neighbours": {"Nb1 and Nb2": "6 O at 1.88 to 2.06 Å [NbO₆ octahedron, angles 87 to 93°]", "P1 and P2": "4 O at 1.52 to 1.54 Å", "O1 and O10": "2 Nb at 1.88 to 1.90 Å (161 to 162° apart)", "O2, O3, O4, O5, O6, O7, O8 and O9": "1 P at 1.52 to 1.54 Å and 1 Nb at 1.97 to 2.06 Å (P–O–Nb 150 to 170°)"}, "shortest_distances_of_other_pairs_Å": {"Nb–Nb": 3.73}, "lowest_mixture_of_other_formulas": [{"formula": "Nb5O2(PO4)7", "space_group": "C2/c", "share_of_atoms": 0.828, "formation_energy_eV_per_atom": -2.613}, {"formula": "Nb9O21(PO4)", "space_group": "I-4", "share_of_atoms": 0.172, "formation_energy_eV_per_atom": -2.857, "structure_is_from": "the Materials Project"}], "energy_above_that_mixture_meV_per_atom": -39}, "measured": ["Measured at an unlisted temperature: a = 13.096 Å, b = 5.280 Å, c = 13.228 Å and β = 120.33° (Leclaire et al., Zeitschrift für Kristallographie, 1986; COD 8103499). The relaxed volume is 1.2% larger. In the measured cell, the relaxed fractional coordinates put every atom within 0.04 Å of its measured place.", "Measured: volume 14.10 Å³/atom (diffraction)."], "structure": {"cell": {"a": 13.106, "b": 5.309, "c": 13.293, "beta": 120.21}, "sites": [["Nb", "4e", 0.0625, 0.2437, 0.1979], ["Nb", "4e", 0.4376, 0.7456, 0.1353], ["P", "4e", 0.1539, 0.7349, 0.091], ["P", "4e", 0.3461, 0.2381, 0.9378], ["O", "4e", 0.0085, 0.5367, 0.2394], ["O", "4e", 0.0819, 0.7363, 0.4583], ["O", "4e", 0.1193, 0.5594, 0.6482], ["O", "4e", 0.1354, 0.0261, 0.6263], ["O", "4e", 0.2148, 0.2484, 0.3442], ["O", "4e", 0.2848, 0.7311, 0.6291], ["O", "4e", 0.3722, 0.5224, 0.493], ["O", "4e", 0.3723, 0.0562, 0.5275], ["O", "4e", 0.4187, 0.2162, 0.378], ["O", "4e", 0.4975, 0.0329, 0.2328]], "relaxed_in": "r²SCAN", "before_relaxation": {"source": "a measured one from the Crystallography Open Database", "space_group": "P2_1/c", "cell": {"a": 13.096, "b": 5.28, "c": 13.228, "beta": 120.33}, "sites": [["Nb", "4e", 0.0624, 0.2419, 0.1973], ["Nb", "4e", 0.4372, 0.7501, 0.1344], ["P", "4e", 0.1543, 0.7343, 0.0913], ["P", "4e", 0.3454, 0.2417, 0.9375], ["O", "4e", 0.0083, 0.5365, 0.2396], ["O", "4e", 0.0821, 0.7357, 0.4581], ["O", "4e", 0.119, 0.56, 0.6484], ["O", "4e", 0.1356, 0.0286, 0.6262], ["O", "4e", 0.2144, 0.248, 0.3439], ["O", "4e", 0.2855, 0.7319, 0.63], ["O", "4e", 0.3694, 0.5235, 0.4916], ["O", "4e", 0.3731, 0.0578, 0.5293], ["O", "4e", 0.4187, 0.2204, 0.3779], ["O", "4e", 0.497, 0.0315, 0.2325]]}}, "notes_on_the_results": {"notes": ["Through its 6 O, each Nb shares corners with 2 Nb (Nb–O–Nb 161 to 162°) and 4 P. Through its 4 O, each P shares corners with 4 Nb.", "Another structure of this formula, one from the Materials Project in space group Pna2_1, lies 2 meV per atom above the crystal, which counts as a tie, and its volume is about 2% larger.", "The relaxed crystal is itself among the listed phases, one from the Materials Project, and the Materials Project or the COD lists a sample in its space group.", "No moments survive from a start with parallel spins.", "The band gap is direct, at Γ."]}, "run_times": {"relaxation_and_ground_state": ["The learned potential PET-MAD, first guess at the structure, which DFT may not use (56 atoms): 30 s on 4 vCPUs (AMD EPYC).", "r²SCAN single point, 2 runs (56 atoms): 15 s (15 k-points, spin-polarised) and 26 s (63 k-points) on 16 vCPUs (AMD EPYC).", "r²SCAN relaxation (56 atoms, 15 k-points, 7 steps): 24 s on 16 vCPUs (AMD EPYC).", "r²SCAN single point with band energies, 2 runs (56 atoms, 15 k-points): 10 s (bands at 5 k-points) and 25 s (bands at 41 k-points) on 16 vCPUs (AMD EPYC).", "Together these used 29 vCPU-minutes."]}}